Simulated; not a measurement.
{"formula": "Ba2HoCu3O6", "space_group": "P4/mmm", "property": "relaxed structure and formation energy", "method": {"name": "r²SCAN+U (U = 3 eV on Cu)", "program": "our DFT code", "known_error": "On oxides, oxysalts and halides of mono- and divalent Cu in our tests, each left out of the fit of its elements' energies, it missed measured formation enthalpies by 0.02 eV per atom on average. Its competing phases and elements may have used one too. Put on one zero, their energies agreed within 0.13 meV per atom in nine of ten, but about one magnetic run in fifty ended in another state."}, "notes": ["A learned potential took the relaxation's first steps, and DFT finished it. No distortion of lower symmetry was looked for, except any that an order of spins or orbitals brings, so the crystal may be unstable against one.", "The hull is built from a list of measured and predicted phases of these elements, in the same method. Most of those were relaxed by a learned potential and then loosely by DFT, which in a few left the potential's cell as it was.", "The energies of the metals with a U, and of O₂, F₂ and Cl₂, each have a shift that is fitted to measured formation enthalpies.", "A label such as Cu1 counts that element's sites, in the structure's order.", "Our list of phases has no other structure of this formula, so none was compared.", "Ho is calculated as trivalent, with its 4f electrons held in the core, so their moment and levels are left out. Its PAW file is pslibrary's, regenerated with an added f projector that was set by agreement with VASP.", "Holding 4f in the core leaves false steps in formation energy from one lanthanide to the next. In our tests against measurement, and relative to La₂O₃, the sesquioxides in plain r²SCAN are bound too weakly by 0.4 eV for each Pr, 0.25 for Nd and 0.1 for Sm, and too strongly by up to 0.1 for Tb to Er and 0.2 for Tm. Gd's and Lu's, with 4f in the valence, are 0.15 and 0.2 too weak on that scale. The steps are smaller in alloys. The energy above the hull mostly cancels these steps. A frozen 4f shell overstates the lanthanides' contraction. In our r²SCAN tests against measured cells, insulators' volumes were typically 2% too large with Pr or Nd and 1 to 2% too small with Dy to Tm, against 0.5% too large with Y, La or Lu.", "Its gap is called direct or indirect in the zone of the magnetic cell, which is twice as large as the crystal's primitive cell and folds its bands.", "In our tests on ten oxides and oxychlorides of divalent Cu, the gap in r²SCAN with a U missed measured ones by 0.4 eV on average, and was from 1.0 too narrow to 0.4 too wide.", "r²SCAN+U can choose the wrong magnetic order, or give one to a crystal that really has none."], "caution": "Some of these results are doubtful; see the notes after them.", "values": {"formation_energy_eV_per_atom": -2.208, "energy_above_hull_meV_per_atom": 0, "band_gap_eV": 0.89, "gap_is_direct": false, "least_direct_gap_eV": 1.52, "density_g_per_cm3": 6.87, "volume_Å3_per_atom": 14.62, "magnetic_order_without_4f_moments": "antiferromagnetic", "kind_of_order_is_decided_in_this_method": true, "net_moment_without_4f_moments_μB_per_formula_unit": 0.0, "dimensions_of_bonding": 3, "is_polar": false, "nearest_neighbours_Å": {"Cu–O": 1.81, "Ho–O": 2.39, "Ba–O": 2.77}, "neighbours": {"Ba": "8 O (4 at 2.77 and 4 at 2.92 Å)", "Ho": "8 O at 2.39 Å [HoO₈ cube]", "Cu1": "2 O at 1.81 Å (180° apart)", "Cu2": "5 O (4 at 1.93 and 1 at 2.50 Å)", "O1": "2 Cu at 1.81 and 2.50 Å (180° apart) and 4 Ba at 2.77 Å", "O2": "2 Cu at 1.93 Å (168° apart), 2 Ho at 2.39 Å and 2 Ba at 2.92 Å"}, "shortest_distances_of_other_pairs_Å": {"Ho–Cu": 3.16, "Cu–Cu": 3.23, "Ba–Cu": 3.37, "Ba–Ho": 3.61, "Ba–Ba": 3.85, "Ho–Ho": 3.85}, "lowest_mixture_of_other_formulas": [{"formula": "BaHo2CuO5", "space_group": "Pnma", "share_of_atoms": 0.375, "formation_energy_eV_per_atom": -3.116, "structure_is_from": "the Materials Project"}, {"formula": "BaCuO2", "space_group": "Cmcm", "share_of_atoms": 0.333, "formation_energy_eV_per_atom": -1.914, "structure_is_from": "the Materials Project"}, {"formula": "BaCu2O2", "space_group": "I4_1/amd", "share_of_atoms": 0.208, "formation_energy_eV_per_atom": -1.573, "structure_is_from": "the Materials Project"}, {"formula": "CuO", "space_group": "C2/c", "share_of_atoms": 0.083, "formation_energy_eV_per_atom": -0.813, "structure_is_from": "the Materials Project"}], "energy_above_that_mixture_meV_per_atom": -6}, "structure": {"cell": {"a": 3.846, "c": 11.858}, "sites": [["Ba", "2g", 0, 0, 0.3048], ["Ho", "1a", 0, 0, 0], ["Cu", "1d", 0.5, 0.5, 0.5], ["Cu", "2h", 0.5, 0.5, 0.1364], ["O", "2h", 0.5, 0.5, 0.3472], ["O", "4i", 0, 0.5, 0.119]], "relaxed_in": "r²SCAN+U (U = 3 eV on Cu)", "before_relaxation": {"source": "a calculated one from the Materials Project", "space_group": "P4/mmm", "cell": {"a": 3.881, "c": 12.127}, "sites": [["Ba", "2g", 0, 0, 0.3038], ["Ho", "1a", 0, 0, 0], ["Cu", "1d", 0.5, 0.5, 0.5], ["Cu", "2h", 0.5, 0.5, 0.1339], ["O", "2h", 0.5, 0.5, 0.3505], ["O", "4i", 0, 0.5, 0.1192]]}}, "notes_on_the_results": {"notes": ["The formation energy is relative to bcc Ba, hcp Ho (taken without spin, though weak 5d moments would lower it by about 20 meV per atom), Cu's fitted energy and O₂'s fitted energy.", "The relaxed crystal is itself among the listed phases, one from the Materials Project, and the Materials Project or the COD lists a sample in its space group.", "Occupations of the d shells' natural orbitals, out of 1 for each spin, with U = 3 eV on Cu: Cu1, 1.00 × 4, 0.85 in both spins; Cu2, majority 1.00 × 3, 0.98, 0.97 and minority 1.00 × 3, 0.97, 0.43.", "The electrons with a U may settle in several states, and this is the lowest that a search found in this cell."]}, "run_times": {"relaxation_and_ground_state": ["Our DFT code, r²SCAN+U single point, 15 runs: from 9 s (12 atoms, 144 k-points, light settings) to 48 s (24 atoms, 72 k-points, spin-polarised, light settings) on 4 vCPUs (AMD EPYC), summing to 6.8 min.", "Our DFT code, r²SCAN+U single point, 4 runs (spin-polarised): from 15 s (24 atoms, 72 k-points, light settings) to 52 s (12 atoms, 486 k-points) on 16 vCPUs (AMD EPYC), summing to 1.7 min.", "Our DFT code, r²SCAN+U search for the lowest filling of the orbitals, 2 runs (spin-polarised, light settings): 25 s (24 atoms, 8 k-points) and 59 s (12 atoms, 16 k-points) on 4 vCPUs (AMD EPYC).", "Our DFT code, r²SCAN+U relaxation, 2 runs (spin-polarised): 34 s (24 atoms, 64 k-points, 7 steps) and 38 s (12 atoms, 196 k-points, 8 steps) on 16 vCPUs (AMD EPYC).", "Our DFT code, r²SCAN+U single point with band energies, 2 runs (24 atoms, 100 k-points, spin-polarised): 19 s (bands at 6 k-points) and 30 s (bands at 59 k-points) on 16 vCPUs (AMD EPYC).", "Together these used 92 vCPU-minutes."]}}